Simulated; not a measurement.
{"step": "N2* → 2 N*", "face": "TiSi(210)", "about": "Part of a network of reactions for the thermal atomic layer deposition of TiSi on itself. The slab was cut from the crystal at rev-vdW-DF2's lattice (a = 6.520, b = 3.632, c = 4.994 Å), and is 8.2 Å thick, with its lowest 56% of atoms held and Si outermost. In rev-vdW-DF2 it had the lowest surface energy of 38 endings of 9 low-index faces that aren't polar, each in its smallest cell, at chemical potentials midway between those of the film's equilibria with its two neighbouring solids. In rev-vdW-DF2's tests of this slab with Cl, CO and an adatom, a finer k-mesh than the energies' moved an energy of adsorption by up to 0.005 eV (0.3%), a wider cell (where the site was the same) by 0.006 eV (0.4%), and more held layers by 0.03 eV (1.6%), where the percentages are of those energies' mean size.", "method": "Plane-wave PAW DFT in our DFT code. rev-vdW-DF2 made the structures and vibrations, from starts that learned potentials proposed, and r²SCAN+rVV10, optB88-vdW and RPBE are single points on those structures. optB88-vdW is close kin to rev-vdW-DF2, so their agreement shows little, and RPBE has no dispersion, so it binds large fragments too weakly. A star marks what is adsorbed. Each fragment is alone in its cell on a clean face, where a film that grows is crowded and rough. Energies are electronic, with no zero-point energy unless they say so. The slab is Ti32Si32, with its lowest 36 atoms held, in a cell of 0.97 nm² by 22.5 Å, with a dipole correction. Its k-mesh is 2×2 shifted for structures and 3×3 shifted for energies, which are extrapolated from a Gaussian smearing of 0.2 eV. Each energy had a search for lower electronic states. rev-vdW-DF2's also tested for a magnet, and the other methods have spin only where it found one. Wavenumbers are with the slab held still, so by the reduced mass the stretch of a bond to one of its atoms is too low, by up to about half where that atom is much the lighter. Reactants and products are each at their lowest found, and apart, from runs that aren't among those timed here. Free molecules and solids were relaxed in rev-vdW-DF2 too, in cells and meshes of their own, and each method has one cutoff for them and the slab. Atoms count as bonded within 1.22 times the sum of their covalent radii plus 0.1 Å, and hollows of different stacking aren't told apart.", "search": "The learned potential PET-MAD began 18 scans and 40 guesses with the bonds half made, and refined the lowest, which it also tried at 24 other places. Another learned potential climbed from 32 copies of the lowest tops. DFT tried 1 of the lowest paths, and a lower one may exist. Moves between sites and conformers are taken to be faster than the step. One calculator jumped between all these structures, which is the likely cause of any warning on its trajectory's energy.", "known_errors": ["Against 15 barriers of small molecules on Ru, Rh, Ir and NiAl, derived from measurements (three are those of functionals that match molecular beams, one of them RPBE), the mean absolute error was 0.41 eV (46% of the mean size) in rev-vdW-DF2, 0.50 (55%) in r²SCAN+rVV10, 0.35 (39%) in optB88-vdW and 0.16 (18%) in RPBE. On average rev-vdW-DF2 put the 7 from the gas 0.56 eV (77%) too low, the 5 splittings on the surface 0.29 eV (31%) too low and the 3 recombinations 0.28 eV (22%) too high. In rev-vdW-DF2, 29 differences between them of over 0.2 eV (0.87 on average) were 58% off, and 86% had the right sign. So rev-vdW-DF2 missed our pass mark (0.2 eV and 25%, with differences under 50% off and 85% right in sign). RPBE met it. Trends between faces are barely tested. No measured case had a halogen, a precursor or a large ligand, or was on Mo or a silicide.", "A random 162 steps were searched again on PET-MAD alone, about three times as hard and from another seed. In rev-vdW-DF2 its top was over 0.1 eV lower (about 14% of a typical barrier) in 24, and that much higher in 11. Only 10 of the lower ones were converged saddles that lead to the products, and those were at most 0.5 eV lower.", "As a test of the program alone, VASP made r²SCAN+rVV10 single points on the same structures for 1099 steps of smaller fragments without spin. Its barriers differed from our DFT code's by a mean 0.004 eV (0.6% of their mean size), and by at most 0.03."], "outcome": "The top is a saddle that was converged on DFT's forces, with a negative curvature along its mode. DFT relaxations from its two sides gave the structures before and after it. Those could stop at 0.05 eV/Å, so either may be a shelf and no true minimum.", "top_above_the_reactants_eV": {"rev-vdW-DF2": 0.86, "r²SCAN+rVV10": 0.91, "optB88-vdW": 0.89, "RPBE": 1.37, "range": "0.51 eV, 51% of their mean size (0.05 eV without RPBE)"}, "top_above_the_free_molecule_eV": {"rev-vdW-DF2": 0.18, "r²SCAN+rVV10": 0.23, "optB88-vdW": 0.19, "RPBE": 1.08, "range": "0.90 eV, 214% of their mean size (0.05 eV without RPBE)", "signs": "agree"}, "reaction_energy_eV": {"rev-vdW-DF2": -1.74, "r²SCAN+rVV10": -1.89, "optB88-vdW": -1.78, "RPBE": -1.17, "range": "0.72 eV, 44% of their mean size (0.15 eV without RPBE)", "signs": "agree"}, "rates": {"about": "By transition-state theory, at kT/h over the highest in free energy of the top and the two sides, with no tunnelling, diffusion or count of equivalent paths. Where two fragments meet, a constant is per site, and is to be multiplied by both coverages. The adsorbate's atoms vibrate harmonically on a rigid slab, with imaginary modes and those under 50 cm⁻¹ raised to that, which understates the entropy of what is loosely bound.", "°C": [200, 300, 400], "forward": {"rev-vdW-DF2_zero_point_change_to_the_top_eV": -0.06, "rev-vdW-DF2_prefactor_over_the_top_at_300_°C_per_s": "2.6e+11", "log10_rate_constant_per_s": {"rev-vdW-DF2": [2.9, 4.4, 5.4], "r²SCAN+rVV10": [2.4, 3.9, 5.0], "optB88-vdW": [2.6, 4.1, 5.2], "RPBE": [-2.5, -0.1, 1.6], "range": [5.4, 4.5, 3.8], "range_without_RPBE": [0.5, 0.5, 0.4]}}, "backward": {"rev-vdW-DF2_zero_point_change_to_the_top_eV": -0.05, "rev-vdW-DF2_prefactor_over_the_top_at_300_°C_per_s": "1.3e+13", "log10_rate_constant_per_s": {"rev-vdW-DF2": [-14.2, -9.3, -6.0], "r²SCAN+rVV10": [-16.3, -11.1, -7.5], "optB88-vdW": [-14.9, -9.9, -6.5], "RPBE": [-13.4, -8.8, -5.5], "range": [2.9, 2.3, 2.0], "range_without_RPBE": [2.1, 1.8, 1.5]}}, "from_the_gas": {"about": "Of an ideal gas that is trapped at every collision, and then either leaves or takes this step, on 15 sites a nm².", "collisions_per_site_and_s_at_10_Pa": [15000.0, 14000.0, 13000.0], "log10_chance_per_collision": {"rev-vdW-DF2": [-5.4, -5.0, -4.8], "r²SCAN+rVV10": [-5.9, -5.5, -5.1], "optB88-vdW": [-5.5, -5.1, -4.8], "RPBE": [-15.0, -13.0, -11.5], "range": [9.6, 8.0, 6.7], "range_without_RPBE": [0.5, 0.5, 0.3]}}}, "in_rev-vdW-DF2": {"apart": {"N2*": "N to 1 Ti", "N*": "N to 1 Si and 2 Ti"}, "along_the_path": {"before": {"eV_against_the_top_on_the_structures_mesh": -0.39, "parting_N1–N2_Å": 1.39, "bonded": "N to 1 Si and 2 Ti (×2)"}, "top": {"eV_against_the_top_on_the_structures_mesh": 0.0, "parting_N1–N2_Å": 1.79, "bonded": "N to 1 Si and 2 Ti (×2)"}, "after": {"eV_against_the_top_on_the_structures_mesh": -1.77, "parting_N1–N2_Å": 2.75, "bonded": "N to 1 Si and 2 Ti (×2)"}}, "at_the_top": {"bonds_to_the_slab_Å": {"N1–Ti(s)": [1.91, 2.06], "N1–Si(s)": [1.98], "N2–Si(s)": [1.76], "N2–Ti(s)": [1.96, 2.29]}, "own_bonds_Å": {"N1–N2": 1.79}, "bader_charge_e": -2.44, "bader_charges_e": {"N1": -1.09, "N2": -1.34}, "work_function_eV": {"clean": 4.59, "with_it": 4.86}, "d_band_centre_of_the_bonded_atoms_when_clean_eV": 1.03, "largest_move_of_a_slab_atom_Å": 0.4, "wavenumbers_cm-1": "581i 276 374 391 531 591", "structure_Å": "N1 0.00 0.00 0.71; N2 1.54 0.89 0.86; Ti(s) 1.08 -0.75 -0.67; Ti(s) -1.71 0.44 -0.35; Si(s) 0.31 1.84 0.05; Ti(s) 3.00 1.49 -0.31"}}, "notes": ["No barrier was sought between the gas and its adsorbed state."], "run_times": ["a search for a fragment's poses with the learned potential PET-MAD (66 atoms): 105 s on 16 vCPUs (AMD EPYC).", "a search for a step's saddles with the learned potential PET-MAD (66 atoms): 1,131 s on 16 vCPUs (Intel Xeon).", "rev-vdW-DF2 search for a saddle and its ends in our DFT code, with the learned potential PET-MAD choosing the steps (66 atoms): 322 s on 16 vCPUs (Intel Xeon).", "rev-vdW-DF2 relaxation of a slab in our DFT code (64 atoms): 52 s on 16 vCPUs (Intel Xeon).", "rev-vdW-DF2 single point on a slab in our DFT code, with a search for lower electronic states, 3 runs (64 to 66 atoms): 15 to 470 s each on 16 vCPUs (AMD EPYC, Intel Xeon).", "r²SCAN+rVV10 single point on a slab in our DFT code, with a search for lower electronic states, 2 runs (64 to 66 atoms): 249 to 273 s each on 16 vCPUs (Intel Xeon).", "optB88-vdW single point on a slab in our DFT code, with a search for lower electronic states, 2 runs (64 to 66 atoms): 32 to 37 s each on 16 vCPUs (AMD EPYC, Intel Xeon).", "RPBE single point on a slab in our DFT code, with a search for lower electronic states, 2 runs (64 to 66 atoms): 22 to 58 s each on 16 vCPUs (AMD EPYC, Intel Xeon).", "searches for saddles and their ends with a learned potential, and not DFT (66 atoms): 24 s on one shared H100.", "rev-vdW-DF2 force constants of an adsorbate by finite differences in our DFT code (66 atoms): 92 s on 16 vCPUs (AMD EPYC)."]}